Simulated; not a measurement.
{"formula": "CaMgSi2O6", "space_group": "C2/c", "property": "refractive index and optical absorption", "method": {"name": "r²SCAN by independent particles, moved to HSE06's gap, without excitons, local fields, phonons or spin–orbit coupling", "program": "dft", "known_error": "In our tests on 54 crystals with direct gaps over 1.2 eV, it missed the refractive index measured below the gap by 3% on average, while Abbe numbers were about a quarter too high, and absorption near the edge was often only half the measured."}, "notes": ["The onsets share the error of HSE06's gap. In our tests on 19 crystals other than halides to which it gave over 6 eV, HSE06 missed the measured gap, mostly an edge of absorption, by 0.65 eV on average, and was usually too narrow.", "The remaining notes are on the crystal's structure and ground state.", "The gap in r²SCAN is typically 20 to 30% too narrow, by our tests."], "caution": "The crystal's structure or ground state is in some doubt; see the notes after the results.", "structure": {"cell": {"a": 9.759, "b": 8.907, "c": 5.26, "beta": 105.99}, "sites": [["Ca", "4e", 0, 0.1993, 0.25], ["Mg", "4e", 0, 0.5913, 0.25], ["Si", "8f", 0.2136, 0.0935, 0.7691], ["O", "8f", 0.1156, 0.4123, 0.1425], ["O", "8f", 0.1382, 0.2505, 0.6799], ["O", "8f", 0.1494, 0.0174, 0.0028]], "relaxed_in": "r²SCAN", "starting_structure": "a measured one from the Crystallography Open Database"}, "values": {"refractive_index_at_long_wavelengths": 1.66, "electronic_permittivity": 2.75, "refractive_index_at_589_nm": 1.67, "refractive_index_at_589_nm_by_polarisation": {"at 35° from a": 1.66, "along b": 1.67, "at 51° from c": 1.69}, "birefringence_at_long_wavelengths": 0.03, "birefringence_at_589_nm": 0.031, "abbe_number": 75, "onset_of_direct_absorption_at_1_per_μm_eV": 7.15, "onset_above_band_gap_eV": 0.14, "onset_of_direct_absorption_at_10_per_μm_eV": 8.32, "direct_absorption_at_589_nm_per_μm": 0, "efficiency_of_an_ideal_solar_cell_0.5_μm_thick_by_direct_absorption_percent": 0.0}, "measured": ["Measured: refractive index 1.67 (diopside, at 589 nm, single listed index).", "Measured: refractive index 1.67 (diopside, at 589 nm, anisotropic crystal).", "Measured: refractive index 1.69 (diopside, at 589 nm, birefringent, single value).", "Measured: refractive index 1.695 (powder, white light).", "Measured: size of the birefringence 0.031 (diopside, at 589 nm).", "Measured: size of the birefringence 0.03 (diopside, at 589 nm).", "Measured: size of the birefringence 0.029 (diopside, at 589 nm)."], "ground_state": {"method": "r²SCAN", "program": "dft", "energy_above_hull_meV_per_atom": 0, "magnetic_order": "none"}, "notes_on_the_results": {"notes": ["Every transition is moved up by 1.05 eV, which makes the least direct gap 7.01 eV, as in HSE06. That is also its band gap.", "The transition across r²SCAN's least direct gap, at Γ, is allowed: its Kane energy 2|p|²/m is 1.5 eV, as a mean over polarisations.", "Some polarisation reaches 1 per μm at 7.03 eV, and at 7.69 eV all of them do, a spread of 0.66 eV.", "Up to 14 eV, the mean ε₂, smoothed, has peaks of 3.6 at 10.8 eV and 3.1 at 13.0 eV.", "The remaining notes are on the crystal's structure and ground state.", "Learned potentials relaxed some other structures of this formula and put them higher, and DFT didn't calculate them, so one may still be lower."]}, "run_times": {"this_property": ["HSE06 single point (20 atoms, 30 k-points): 30 s on 16 vCPUs (AMD EPYC).", "r²SCAN single point with independent-particle optics, 2 runs (20 atoms, 90 k-points): 21 s (1 k-point for the optics, 47 empty bands) and 4.5 min (65 empty bands) on 4 vCPUs (AMD EPYC).", "Together these used 27 vCPU-minutes."]}}